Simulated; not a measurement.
{"series": "CH3CH(CH3)NCCH3*, on the clean faces of conductors", "what_changes": "the face", "about": "These values are gathered from the members' own records, and the series may have further members that aren't given here. A pair of members is compared in the methods that have both. The methods disagree on it if two put it in opposite orders, each by more than any stated margin, and it's otherwise too close to tell if one is within that margin. Signs are counted likewise. A percentage is null where the mean size is within the margin. Agreement between methods doesn't show that they're right.", "quantities": [{"quantity": "the energy of 5 CH4(g) + NH3(g) → CH3CH(CH3)NCCH3* + 6.5 H2(g), in eV", "methods_and_checks": ["Plane-wave PAW DFT. rev-vdW-DF2 made the structures and vibrations, from starts that learned potentials proposed, and r²SCAN+rVV10, optB88-vdW and RPBE are single points on those structures. optB88-vdW is close kin to rev-vdW-DF2, so their agreement shows little, and RPBE has no dispersion, so it binds large fragments too weakly. A star marks what is adsorbed. Each fragment is alone in its cell on a clean face, where a film that grows is crowded and rough. Energies are electronic, with no zero-point energy unless they say so. Against 9 binding energies of H, O and small molecules on Ru, Rh and Ir, derived from measurements, the mean absolute error was 0.33 eV (29% of the mean size) in rev-vdW-DF2, 0.49 (43%) in r²SCAN+rVV10, 0.33 (29%) in optB88-vdW and 0.29 (25%) in RPBE. In rev-vdW-DF2, all of them were too strong. RPBE's error is mostly that of NH₃ and two alkanes, which it binds too weakly or not at all. In rev-vdW-DF2, 7 differences between them of over 0.2 eV (0.61 on average) were 25% off, and 100% had the right sign. So rev-vdW-DF2 missed our pass mark (0.2 eV and 25%, with differences under 50% off and 85% right in sign). Trends between faces are barely tested. No measured case had a halogen, a precursor or a large ligand, or was on Mo or a compound."], "members": [{"member": "CoSi₂(110)", "rev-vdW-DF2": 3.02, "r²SCAN+rVV10": 3.43, "optB88-vdW": 2.86, "RPBE": 4.97}, {"member": "CoSi₂(111)", "rev-vdW-DF2": 3.22, "r²SCAN+rVV10": 3.55, "optB88-vdW": 3.17, "RPBE": 5.13}, {"member": "NiAl(100)", "rev-vdW-DF2": 2.49, "r²SCAN+rVV10": 3.02, "optB88-vdW": 2.3, "RPBE": 4.43}, {"member": "NiAl(110)", "rev-vdW-DF2": 3.67, "r²SCAN+rVV10": 4.12, "optB88-vdW": 3.55, "RPBE": 5.56}, {"member": "NiSi(010)", "rev-vdW-DF2": 2.76, "r²SCAN+rVV10": 3.07, "optB88-vdW": 2.65, "RPBE": 4.75}, {"member": "NiSi(111)", "rev-vdW-DF2": 2.85, "r²SCAN+rVV10": 3.25, "optB88-vdW": 2.74, "RPBE": 4.75}, {"member": "Ni₂Al₃(10-11)", "rev-vdW-DF2": 2.74, "r²SCAN+rVV10": 3.21, "optB88-vdW": 2.57, "RPBE": 4.8}, {"member": "η₂-CuAl(001)", "rev-vdW-DF2": 3.1, "r²SCAN+rVV10": 3.65, "optB88-vdW": 2.88, "RPBE": 4.82}, {"member": "θ-CuAl₂(001)", "rev-vdW-DF2": 3.23, "r²SCAN+rVV10": 3.78, "optB88-vdW": 3.06, "RPBE": 5.03}, {"member": "θ-CuAl₂(101)", "rev-vdW-DF2": 3.54, "r²SCAN+rVV10": 3.97, "optB88-vdW": 3.4, "RPBE": 5.39}], "agreement": {"margin": 0.05, "all methods but RPBE": {"on_each_member's_sign": {"agree": 10, "disagree": 0}, "on_each_pair's_order": {"agree": 39, "disagree": 3, "too_close_to_tell": 3}}, "all methods": {"on_each_member's_sign": {"agree": 10, "disagree": 0}, "on_each_pair's_order": {"agree": 37, "disagree": 4, "too_close_to_tell": 4}}, "r²SCAN+rVV10 against rev-vdW-DF2": {"on_each_member's_sign": {"agree": 10, "disagree": 0}, "on_each_pair's_order": {"agree": 40, "disagree": 1, "too_close_to_tell": 4}, "mean_difference": 0.443, "mean_absolute_difference_as_percent_of_the_mean_size": 14.5, "mean_absolute_difference_in_changes_between_members_as_percent_of_their_mean_size": 23.0}, "optB88-vdW against rev-vdW-DF2": {"on_each_member's_sign": {"agree": 10, "disagree": 0}, "on_each_pair's_order": {"agree": 42, "disagree": 0, "too_close_to_tell": 3}, "mean_difference": -0.144, "mean_absolute_difference_as_percent_of_the_mean_size": 4.7, "mean_absolute_difference_in_changes_between_members_as_percent_of_their_mean_size": 13.0}, "RPBE against rev-vdW-DF2": {"on_each_member's_sign": {"agree": 10, "disagree": 0}, "on_each_pair's_order": {"agree": 39, "disagree": 1, "too_close_to_tell": 5}, "mean_difference": 1.9, "mean_absolute_difference_as_percent_of_the_mean_size": 62.1, "mean_absolute_difference_in_changes_between_members_as_percent_of_their_mean_size": 25.6}}}]}